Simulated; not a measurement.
{"material": "amorphous Y₂Zr₂O₇ on 4H-SiC", "family": "amorphous insulators on GaN and silicon carbide", "design": {"channel": "4H-SiC", "host": "Zr", "guest": "Y", "share": 0.5, "nitrogen": 0}, "what": "one periodic stack of amorphous Y₂Zr₂O₇ and 4H-SiC(0001), with two interfaces", "formula": "Y16Zr16C120H24O68Si120", "method": "Quenched from the melt with the learned potential PET-MAD, and partly relaxed in r²SCAN with the channel's inner planes held. The barriers use this stack's line-up, HSE06 edges for the channel, and dielectric-dependent PBE0 edges for the vibrating glass. The channel is two mirrored halves, whose backs are capped with hydrogen and face each other across a gap.", "check_against_measurements": {"summary": "Barriers for holes were compared with 18 photoemission values from three groups, mostly of simple oxides on GaN. A change of insulator within one group's values was 0.63 eV off, against 1.03 eV for predicting no change, but among the metal oxides alone it was hardly better than predicting no change. Barriers for electrons failed the same check (1.6 eV off, no better than no change), and oxynitrides, the interface's own dipole and the other properties are unchecked.", "properties": {"barrier for holes": {"bar": "missed, with an error in a change of 0.63 eV, where 0.5 was allowed and predicting no change gives 1.03", "least_change_taken_as_resolved": "0.65 eV"}}, "failed": {"barrier for electrons": "an error in a change of 1.63 eV, against a bar of 0.50 and 1.60 for predicting no change"}}, "known_limit": "Against 12 measured cases on GaN and SiC, ten of this method's conduction edges were within about 0.8 eV, as often high as low. MgO's was about 3 eV too low, and that of an oxide of Al and Ti 1.5 eV too high. So a change in the barrier for electrons between insulators was no better than predicting none.", "caveats": ["By our own rule, a cell is partly crystallised if its cations' strongest Bragg peak is over half a perfect crystal's. Glassy ones have 0.15 to 0.4 of it, and some lie between.", "The hybrid's gaps of these glasses can miss those of real films by about 2 eV either way. Silica's is 9.9 eV against a measured 8.9 (Afanas'ev and Stesmans, 2000), and MgO's barriers on GaN are 2.3 eV for holes and 0.1 for electrons, against a measured 1.2 and 2.8 (Supardan and colleagues, 2019)."], "quench_ps": 13.8, "partly_crystallised": false, "strongest_bragg_peak_of_the_cations": 0.368, "barriers_ev": {"electrons": 0.265, "holes": 2.322}, "r2scan_gap_at_one_k_point_ev": 2.43, "largest_force_left_ev_angstrom": 0.307, "structure_from_learned_potential": {"lattice_angstrom": [[9.228, 5.328, 0.0], [-9.228, 5.328, 0.0], [0.0, 0.0, 44.355]], "sites_fractional": [["Si", 0.9993, 0.5011, 0.6186], ["Si", 0.1663, 0.8324, 0.617], ["Si", 0.0016, 0.0006, 0.6184], ["Si", 0.1702, 0.3398, 0.6176], ["Si", 0.3364, 0.6739, 0.6172], ["Si", 0.3304, 0.1643, 0.6162], ["Si", 0.4991, 0.5017, 0.6183], ["Si", 0.6631, 0.8361, 0.6198], ["Si", 0.5006, 0.0069, 0.6162], ["Si", 0.6704, 0.3392, 0.6193], ["Si", 0.8345, 0.672, 0.6197], ["Si", 0.834, 0.1653, 0.6175], ["C", 0.1664, 0.666, 0.6039], ["C", 0.3316, 0.0, 0.6023], ["C", 0.1658, 0.17, 0.604], ["C", 0.3356, 0.5051, 0.6036], ["C", 0.5015, 0.8387, 0.6033], ["C", 0.5001, 0.3344, 0.6045], ["C", 0.6656, 0.6694, 0.6053], ["C", 0.8329, 0.998, 0.6044], ["C", 0.6701, 0.1724, 0.6039], ["C", 0.8348, 0.5047, 0.6044], ["C", 0.0005, 0.8351, 0.6036], ["C", 0.001, 0.3351, 0.604], ["Si", 0.1662, 0.6662, 0.5611], ["Si", 0.3328, 0.9998, 0.5605], ["Si", 0.166, 0.1671, 0.5611], ["Si", 0.3338, 0.5009, 0.561], ["Si", 0.5006, 0.8341, 0.561], ["Si", 0.5004, 0.3338, 0.5614], ["Si", 0.6666, 0.6673, 0.5619], ["Si", 0.833, 0.999, 0.5615], ["Si", 0.6676, 0.1682, 0.5612], ["Si", 0.8336, 0.5009, 0.5617], ["Si", 0.9996, 0.8334, 0.5613], ["Si", 0.0001, 0.3337, 0.5613], ["C", 0.1667, 0.5, 0.547], ["C", 0.3333, 0.8333, 0.547], ["C", 0.1667, 1.0, 0.547], ["C", 0.3333, 0.3333, 0.547], ["C", 0.5, 0.6667, 0.547], ["C", 0.5, 0.1667, 0.547], ["C", 0.6667, 0.5, 0.547], ["C", 0.8333, 0.8333, 0.547], ["C", 0.6667, 1.0, 0.547], ["C", 0.8333, 0.3333, 0.547], ["C", 0.0, 0.6667, 0.547], ["C", 0.0, 0.1667, 0.547], ["Si", 0.1667, 0.5, 0.5043], ["Si", 0.3333, 0.8333, 0.5043], ["Si", 0.1667, 1.0, 0.5043], ["Si", 0.3333, 0.3333, 0.5043], ["Si", 0.5, 0.6667, 0.5043], ["Si", 0.5, 0.1667, 0.5043], ["Si", 0.6667, 0.5, 0.5043], ["Si", 0.8333, 0.8333, 0.5043], ["Si", 0.6667, 1.0, 0.5043], ["Si", 0.8333, 0.3333, 0.5043], ["Si", 0.0, 0.6667, 0.5043], ["Si", 0.0, 0.1667, 0.5043], ["C", 0.1667, 0.6667, 0.4901], ["C", 0.3333, 0.0, 0.4901], ["C", 0.1667, 0.1667, 0.4901], ["C", 0.3333, 0.5, 0.4901], ["C", 0.5, 0.8333, 0.4901], ["C", 0.5, 0.3333, 0.4901], ["C", 0.6667, 0.6667, 0.4901], ["C", 0.8333, 0.0, 0.4901], ["C", 0.6667, 0.1667, 0.4901], ["C", 0.8333, 0.5, 0.4901], ["C", 0.0, 0.8333, 0.4901], ["C", 0.0, 0.3333, 0.4901], ["Si", 0.1667, 0.6667, 0.4475], ["Si", 0.3333, 0.0, 0.4475], ["Si", 0.1667, 0.1667, 0.4475], ["Si", 0.3333, 0.5, 0.4475], ["Si", 0.5, 0.8333, 0.4475], ["Si", 0.5, 0.3333, 0.4475], ["Si", 0.6667, 0.6667, 0.4475], ["Si", 0.8333, 0.0, 0.4475], ["Si", 0.6667, 0.1667, 0.4475], ["Si", 0.8333, 0.5, 0.4475], ["Si", 0.0, 0.8333, 0.4475], ["Si", 0.0, 0.3333, 0.4475], ["C", 1.0, 0.5, 0.4335], ["C", 0.1667, 0.8333, 0.4335], ["C", 0.0, 0.0, 0.4335], ["C", 0.1667, 0.3333, 0.4335], ["C", 0.3333, 0.6667, 0.4335], ["C", 0.3333, 0.1667, 0.4335], ["C", 0.5, 0.5, 0.4335], ["C", 0.6667, 0.8333, 0.4335], ["C", 0.5, 1.0, 0.4335], ["C", 0.6667, 0.3333, 0.4335], ["C", 0.8333, 0.6667, 0.4335], ["C", 0.8333, 0.1667, 0.4335], ["Si", 1.0, 0.5, 0.3908], ["Si", 0.1667, 0.8333, 0.3908], ["Si", 0.0, 0.0, 0.3908], ["Si", 0.1667, 0.3333, 0.3908], ["Si", 0.3333, 0.6667, 0.3908], ["Si", 0.3333, 0.1667, 0.3908], ["Si", 0.5, 0.5, 0.3908], ["Si", 0.6667, 0.8333, 0.3908], ["Si", 0.5, 1.0, 0.3908], ["Si", 0.6667, 0.3333, 0.3908], ["Si", 0.8333, 0.6667, 0.3908], ["Si", 0.8333, 0.1667, 0.3908], ["C", 0.1667, 0.6667, 0.3766], ["C", 0.3333, 0.0, 0.3766], ["C", 0.1667, 0.1667, 0.3766], ["C", 0.3333, 0.5, 0.3766], ["C", 0.5, 0.8333, 0.3766], ["C", 0.5, 0.3333, 0.3766], ["C", 0.6667, 0.6667, 0.3766], ["C", 0.8333, 0.0, 0.3766], ["C", 0.6667, 0.1667, 0.3766], ["C", 0.8333, 0.5, 0.3766], ["C", 0.0, 0.8333, 0.3766], ["C", 0.0, 0.3333, 0.3766], ["H", 0.1667, 0.6667, 0.3524], ["H", 0.3333, 0.0, 0.3524], ["H", 0.1667, 0.1667, 0.3524], ["H", 0.3333, 0.5, 0.3524], ["H", 0.5, 0.8333, 0.3524], ["H", 0.5, 0.3333, 0.3524], ["H", 0.6667, 0.6667, 0.3524], ["H", 0.8333, 0.0, 0.3524], ["H", 0.6667, 0.1667, 0.3524], ["H", 0.8333, 0.5, 0.3524], ["H", 0.0, 0.8333, 0.3524], ["H", 0.0, 0.3333, 0.3524], ["Si", 0.0073, 0.5016, 0.9996], ["Si", 0.1705, 0.8351, 0.0002], ["Si", 0.0028, 0.0003, 0.0022], ["Si", 0.1659, 0.3308, 0.9999], ["Si", 0.3365, 0.6686, 0.9989], ["Si", 0.3378, 0.1717, 0.0006], ["Si", 0.5068, 0.5054, 0.0003], ["Si", 0.6692, 0.8377, 0.0009], ["Si", 0.5005, 0.0013, 0.9986], ["Si", 0.6688, 0.3364, 0.9977], ["Si", 0.8393, 0.6714, 0.9988], ["Si", 0.833, 0.1697, 0.9995], ["C", 0.1708, 0.6685, 0.014], ["C", 0.3354, 0.0029, 0.0138], ["C", 0.1694, 0.1685, 0.0146], ["C", 0.3352, 0.4999, 0.013], ["C", 0.5007, 0.8347, 0.0137], ["C", 0.5055, 0.3381, 0.014], ["C", 0.6724, 0.6707, 0.014], ["C", 0.8359, 0.0042, 0.0143], ["C", 0.6672, 0.1698, 0.0134], ["C", 0.8374, 0.5024, 0.0121], ["C", 0.0025, 0.8333, 0.0147], ["C", 0.0017, 0.3337, 0.0141], ["Si", 0.1675, 0.667, 0.0566], ["Si", 0.3338, 0.0005, 0.0565], ["Si", 0.1673, 0.1673, 0.0571], ["Si", 0.3335, 0.4999, 0.0563], ["Si", 0.4997, 0.8336, 0.0564], ["Si", 0.5014, 0.3341, 0.0566], ["Si", 0.6679, 0.6672, 0.0567], ["Si", 0.8334, 0.0009, 0.0569], ["Si", 0.6666, 0.1675, 0.0561], ["Si", 0.8338, 0.5002, 0.0559], ["Si", 0.0001, 0.8327, 0.057], ["Si", 0.0001, 0.3333, 0.0567], ["C", 0.1667, 0.5, 0.0708], ["C", 0.3333, 0.8333, 0.0708], ["C", 0.1667, 1.0, 0.0708], ["C", 0.3333, 0.3333, 0.0708], ["C", 0.5, 0.6667, 0.0708], ["C", 0.5, 0.1667, 0.0708], ["C", 0.6667, 0.5, 0.0708], ["C", 0.8333, 0.8333, 0.0708], ["C", 0.6667, 1.0, 0.0708], ["C", 0.8333, 0.3333, 0.0708], ["C", 0.0, 0.6667, 0.0708], ["C", 0.0, 0.1667, 0.0708], ["Si", 0.1667, 0.5, 0.1135], ["Si", 0.3333, 0.8333, 0.1135], ["Si", 0.1667, 1.0, 0.1135], ["Si", 0.3333, 0.3333, 0.1135], ["Si", 0.5, 0.6667, 0.1135], ["Si", 0.5, 0.1667, 0.1135], ["Si", 0.6667, 0.5, 0.1135], ["Si", 0.8333, 0.8333, 0.1135], ["Si", 0.6667, 1.0, 0.1135], ["Si", 0.8333, 0.3333, 0.1135], ["Si", 0.0, 0.6667, 0.1135], ["Si", 0.0, 0.1667, 0.1135], ["C", 0.1667, 0.6667, 0.1278], ["C", 0.3333, 0.0, 0.1278], ["C", 0.1667, 0.1667, 0.1278], ["C", 0.3333, 0.5, 0.1278], ["C", 0.5, 0.8333, 0.1278], ["C", 0.5, 0.3333, 0.1278], ["C", 0.6667, 0.6667, 0.1278], ["C", 0.8333, 0.0, 0.1278], ["C", 0.6667, 0.1667, 0.1278], ["C", 0.8333, 0.5, 0.1278], ["C", 0.0, 0.8333, 0.1278], ["C", 0.0, 0.3333, 0.1278], ["Si", 0.1667, 0.6667, 0.1703], ["Si", 0.3333, 0.0, 0.1703], ["Si", 0.1667, 0.1667, 0.1703], ["Si", 0.3333, 0.5, 0.1703], ["Si", 0.5, 0.8333, 0.1703], ["Si", 0.5, 0.3333, 0.1703], ["Si", 0.6667, 0.6667, 0.1703], ["Si", 0.8333, 0.0, 0.1703], ["Si", 0.6667, 0.1667, 0.1703], ["Si", 0.8333, 0.5, 0.1703], ["Si", 0.0, 0.8333, 0.1703], ["Si", 0.0, 0.3333, 0.1703], ["C", 1.0, 0.5, 0.1844], ["C", 0.1667, 0.8333, 0.1844], ["C", 0.0, 0.0, 0.1844], ["C", 0.1667, 0.3333, 0.1844], ["C", 0.3333, 0.6667, 0.1844], ["C", 0.3333, 0.1667, 0.1844], ["C", 0.5, 0.5, 0.1844], ["C", 0.6667, 0.8333, 0.1844], ["C", 0.5, 1.0, 0.1844], ["C", 0.6667, 0.3333, 0.1844], ["C", 0.8333, 0.6667, 0.1844], ["C", 0.8333, 0.1667, 0.1844], ["Si", 1.0, 0.5, 0.2271], ["Si", 0.1667, 0.8333, 0.2271], ["Si", 0.0, 0.0, 0.2271], ["Si", 0.1667, 0.3333, 0.2271], ["Si", 0.3333, 0.6667, 0.2271], ["Si", 0.3333, 0.1667, 0.2271], ["Si", 0.5, 0.5, 0.2271], ["Si", 0.6667, 0.8333, 0.2271], ["Si", 0.5, 1.0, 0.2271], ["Si", 0.6667, 0.3333, 0.2271], ["Si", 0.8333, 0.6667, 0.2271], ["Si", 0.8333, 0.1667, 0.2271], ["C", 0.1667, 0.6667, 0.2413], ["C", 0.3333, 0.0, 0.2413], ["C", 0.1667, 0.1667, 0.2413], ["C", 0.3333, 0.5, 0.2413], ["C", 0.5, 0.8333, 0.2413], ["C", 0.5, 0.3333, 0.2413], ["C", 0.6667, 0.6667, 0.2413], ["C", 0.8333, 0.0, 0.2413], ["C", 0.6667, 0.1667, 0.2413], ["C", 0.8333, 0.5, 0.2413], ["C", 0.0, 0.8333, 0.2413], ["C", 0.0, 0.3333, 0.2413], ["H", 0.1667, 0.6667, 0.2654], ["H", 0.3333, 0.0, 0.2654], ["H", 0.1667, 0.1667, 0.2654], ["H", 0.3333, 0.5, 0.2654], ["H", 0.5, 0.8333, 0.2654], ["H", 0.5, 0.3333, 0.2654], ["H", 0.6667, 0.6667, 0.2654], ["H", 0.8333, 0.0, 0.2654], ["H", 0.6667, 0.1667, 0.2654], ["H", 0.8333, 0.5, 0.2654], ["H", 0.0, 0.8333, 0.2654], ["H", 0.0, 0.3333, 0.2654], ["O", 0.9929, 0.4905, 0.656], ["O", 0.8698, 0.3535, 0.7087], ["O", 0.784, 0.3486, 0.8972], ["Zr", 0.0119, 0.7895, 0.8559], ["Zr", 0.3479, 0.5359, 0.6847], ["Y", 0.4803, 0.3126, 0.6832], ["O", 0.8122, 0.8729, 0.7835], ["O", 0.5794, 0.7442, 0.899], ["O", 0.3553, 0.4551, 0.911], ["O", 0.0144, 0.4319, 0.827], ["O", 0.0781, 0.2407, 0.8911], ["O", 0.2862, 0.1586, 0.7114], ["O", 0.0242, 0.7207, 0.813], ["O", 0.0744, 0.4979, 0.9039], ["O", 0.8442, 0.1589, 0.6542], ["O", 0.3476, 0.1953, 0.9641], ["Zr", 0.1731, 0.9749, 0.6825], ["Y", 0.9372, 0.3038, 0.8711], ["O", 0.0231, 0.4991, 0.9627], ["O", 0.3286, 0.6558, 0.9619], ["O", 0.338, 0.5918, 0.8418], ["Y", 0.2662, 0.8053, 0.8116], ["O", 0.8472, 0.6811, 0.9605], ["Y", 0.8563, 0.4978, 0.811], ["O", 0.122, 0.3251, 0.7711], ["Y", 0.832, 0.919, 0.6918], ["Zr", 0.9878, 0.3138, 0.6815], ["O", 0.0047, 0.6471, 0.7273], ["Y", 0.3288, 0.0598, 0.7507], ["O", 0.1459, 0.2547, 0.8283], ["Zr", 0.1744, 0.2574, 0.7338], ["O", 0.3179, 0.1488, 0.6531], ["O", 0.4512, 0.3788, 0.8587], ["O", 0.5017, 0.2251, 0.9039], ["Zr", 0.6567, 0.1124, 0.8086], ["Zr", 0.6147, 0.7643, 0.801], ["O", 0.0113, 0.9966, 0.6557], ["O", 0.5183, 0.8912, 0.8072], ["Zr", 0.6835, 0.709, 0.9337], ["O", 0.0162, 0.9026, 0.7123], ["O", 0.6659, 0.0042, 0.7106], ["Y", 0.6463, 0.1499, 0.9305], ["O", 0.6713, 0.3527, 0.6562], ["Zr", 0.4671, 0.5708, 0.8706], ["Y", 0.2113, 0.6752, 0.7372], ["Y", 0.9742, 0.1064, 0.7972], ["O", 0.2354, 0.623, 0.7834], ["O", 0.1515, 0.3208, 0.962], ["Y", 0.9649, 0.1228, 0.9318], ["O", 0.7827, 0.0953, 0.9008], ["O", 0.8369, 0.6799, 0.6562], ["O", 0.6677, 0.342, 0.9597], ["O", 0.7387, 0.6955, 0.7205], ["Zr", 0.1949, 0.4515, 0.8097], ["O", 0.771, 0.564, 0.7734], ["O", 0.4071, 0.432, 0.7175], ["O", 0.1802, 0.0749, 0.9119], ["O", 0.4115, 0.7069, 0.712], ["Zr", 0.4517, 0.3398, 0.9323], ["O", 0.6525, 0.8439, 0.6572], ["O", 0.6814, 0.2831, 0.834], ["O", 0.8144, 0.5682, 0.8535], ["Zr", 0.2049, 0.4943, 0.9343], ["Y", 0.7707, 0.923, 0.8722], ["O", 0.1675, 0.4473, 0.7109], ["O", 0.1653, 0.8344, 0.9635], ["O", 0.8013, 0.0827, 0.835], ["Y", 0.8976, 0.5305, 0.9278], ["O", 0.6722, 0.8361, 0.9642], ["O", 0.167, 0.8298, 0.6537], ["O", 0.4828, 0.4923, 0.656], ["Y", 0.2051, 0.162, 0.8663], ["Y", 0.7071, 0.197, 0.7364], ["O", 0.3366, 0.928, 0.7093], ["O", 0.351, 0.688, 0.6545], ["O", 0.2243, 0.9177, 0.8496], ["O", 0.0139, 0.7367, 0.9012], ["O", 0.0094, 0.998, 0.9655], ["Zr", 0.489, 0.8912, 0.686], ["O", 0.9801, 0.9564, 0.8515], ["O", 0.2084, 0.8515, 0.7677], ["O", 0.5014, 0.003, 0.9624], ["Zr", 0.6419, 0.3814, 0.8717], ["O", 0.5254, 0.5174, 0.9628], ["O", 0.8665, 0.8805, 0.9146], ["Zr", 0.6096, 0.532, 0.7451], ["O", 0.6279, 0.3665, 0.7224], ["O", 0.5064, 0.5859, 0.7777], ["Y", 0.8531, 0.5407, 0.6903], ["O", 0.4984, 0.017, 0.6526], ["O", 0.8298, 0.1728, 0.9624], ["Y", 0.9619, 0.7885, 0.7573], ["O", 0.6476, 0.5193, 0.9085], ["O", 0.1375, 0.0879, 0.7643], ["O", 0.8104, 0.1785, 0.7779], ["O", 0.994, 0.1566, 0.7094], ["O", 0.5359, 0.1354, 0.7734], ["Zr", 0.0688, 0.8939, 0.933], ["O", 0.6432, 0.7187, 0.8425], ["O", 0.1806, 0.3621, 0.6551]]}, "structure_after_r2scan": {"lattice_angstrom": [[9.228, 5.328, 0.0], [-9.228, 5.328, 0.0], [0.0, 0.0, 44.355]], "sites_fractional": [["Si", 0.9957, 0.4984, 0.6182], ["Si", 0.1645, 0.8304, 0.6168], ["Si", 0.0002, 0.9996, 0.6171], ["Si", 0.1653, 0.3365, 0.6182], ["Si", 0.3329, 0.6697, 0.6173], ["Si", 0.3286, 0.1621, 0.617], ["Si", 0.4947, 0.4965, 0.6188], ["Si", 0.6587, 0.8313, 0.6189], ["Si", 0.4985, 0.0042, 0.6166], ["Si", 0.6666, 0.3376, 0.6196], ["Si", 0.8322, 0.6715, 0.6184], ["Si", 0.8316, 0.1619, 0.6179], ["C", 0.1638, 0.6636, 0.6039], ["C", 0.3301, 0.9984, 0.6027], ["C", 0.165, 0.1691, 0.604], ["C", 0.332, 0.5015, 0.604], ["C", 0.4976, 0.8357, 0.6032], ["C", 0.4972, 0.3316, 0.6046], ["C", 0.6612, 0.6651, 0.605], ["C", 0.8301, 0.9955, 0.6042], ["C", 0.6682, 0.1704, 0.6045], ["C", 0.832, 0.5026, 0.6044], ["C", 0.9998, 0.8343, 0.603], ["C", 0.9972, 0.332, 0.6041], ["Si", 0.166, 0.6658, 0.5611], ["Si", 0.3326, 0.9995, 0.5607], ["Si", 0.1663, 0.1673, 0.5612], ["Si", 0.3332, 0.5002, 0.5613], ["Si", 0.4997, 0.8336, 0.561], ["Si", 0.4997, 0.3331, 0.5615], ["Si", 0.6654, 0.6662, 0.5618], ["Si", 0.8325, 0.9986, 0.5613], ["Si", 0.6674, 0.1679, 0.5615], ["Si", 0.833, 0.5003, 0.5616], ["Si", 0.9999, 0.8334, 0.5609], ["Si", 0.9994, 0.333, 0.5613], ["C", 0.1667, 0.5, 0.547], ["C", 0.3333, 0.8333, 0.547], ["C", 0.1667, 1.0, 0.547], ["C", 0.3333, 0.3333, 0.547], ["C", 0.5, 0.6667, 0.547], ["C", 0.5, 0.1667, 0.547], ["C", 0.6667, 0.5, 0.547], ["C", 0.8333, 0.8333, 0.547], ["C", 0.6667, 1.0, 0.547], ["C", 0.8333, 0.3333, 0.547], ["C", 0.0, 0.6667, 0.547], ["C", 0.0, 0.1667, 0.547], ["Si", 0.1667, 0.5, 0.5043], ["Si", 0.3333, 0.8333, 0.5043], ["Si", 0.1667, 1.0, 0.5043], ["Si", 0.3333, 0.3333, 0.5043], ["Si", 0.5, 0.6667, 0.5043], ["Si", 0.5, 0.1667, 0.5043], ["Si", 0.6667, 0.5, 0.5043], ["Si", 0.8333, 0.8333, 0.5043], ["Si", 0.6667, 1.0, 0.5043], ["Si", 0.8333, 0.3333, 0.5043], ["Si", 0.0, 0.6667, 0.5043], ["Si", 0.0, 0.1667, 0.5043], ["C", 0.1667, 0.6667, 0.4901], ["C", 0.3333, 0.0, 0.4901], ["C", 0.1667, 0.1667, 0.4901], ["C", 0.3333, 0.5, 0.4901], ["C", 0.5, 0.8333, 0.4901], ["C", 0.5, 0.3333, 0.4901], ["C", 0.6667, 0.6667, 0.4901], ["C", 0.8333, 0.0, 0.4901], ["C", 0.6667, 0.1667, 0.4901], ["C", 0.8333, 0.5, 0.4901], ["C", 0.0, 0.8333, 0.4901], ["C", 0.0, 0.3333, 0.4901], ["Si", 0.1667, 0.6667, 0.4475], ["Si", 0.3333, 0.0, 0.4475], ["Si", 0.1667, 0.1667, 0.4475], ["Si", 0.3333, 0.5, 0.4475], ["Si", 0.5, 0.8333, 0.4475], ["Si", 0.5, 0.3333, 0.4475], ["Si", 0.6667, 0.6667, 0.4475], ["Si", 0.8333, 0.0, 0.4475], ["Si", 0.6667, 0.1667, 0.4475], ["Si", 0.8333, 0.5, 0.4475], ["Si", 0.0, 0.8333, 0.4475], ["Si", 0.0, 0.3333, 0.4475], ["C", 1.0, 0.5, 0.4335], ["C", 0.1667, 0.8333, 0.4335], ["C", 0.0, 0.0, 0.4335], ["C", 0.1667, 0.3333, 0.4335], ["C", 0.3333, 0.6667, 0.4335], ["C", 0.3333, 0.1667, 0.4335], ["C", 0.5, 0.5, 0.4335], ["C", 0.6667, 0.8333, 0.4335], ["C", 0.5, 1.0, 0.4335], ["C", 0.6667, 0.3333, 0.4335], ["C", 0.8333, 0.6667, 0.4335], ["C", 0.8333, 0.1667, 0.4335], ["Si", 1.0, 0.5, 0.3908], ["Si", 0.1667, 0.8333, 0.3908], ["Si", 0.0, 0.0, 0.3908], ["Si", 0.1667, 0.3333, 0.3908], ["Si", 0.3333, 0.6667, 0.3908], ["Si", 0.3333, 0.1667, 0.3908], ["Si", 0.5, 0.5, 0.3908], ["Si", 0.6667, 0.8333, 0.3908], ["Si", 0.5, 1.0, 0.3908], ["Si", 0.6667, 0.3333, 0.3908], ["Si", 0.8333, 0.6667, 0.3908], ["Si", 0.8333, 0.1667, 0.3908], ["C", 0.1667, 0.6667, 0.3766], ["C", 0.3333, 0.0, 0.3766], ["C", 0.1667, 0.1667, 0.3766], ["C", 0.3333, 0.5, 0.3766], ["C", 0.5, 0.8333, 0.3766], ["C", 0.5, 0.3333, 0.3766], ["C", 0.6667, 0.6667, 0.3766], ["C", 0.8333, 0.0, 0.3766], ["C", 0.6667, 0.1667, 0.3766], ["C", 0.8333, 0.5, 0.3766], ["C", 0.0, 0.8333, 0.3766], ["C", 0.0, 0.3333, 0.3766], ["H", 0.1667, 0.6667, 0.3524], ["H", 0.3333, 0.0, 0.3524], ["H", 0.1667, 0.1667, 0.3524], ["H", 0.3333, 0.5, 0.3524], ["H", 0.5, 0.8333, 0.3524], ["H", 0.5, 0.3333, 0.3524], ["H", 0.6667, 0.6667, 0.3524], ["H", 0.8333, 0.0, 0.3524], ["H", 0.6667, 0.1667, 0.3524], ["H", 0.8333, 0.5, 0.3524], ["H", 0.0, 0.8333, 0.3524], ["H", 0.0, 0.3333, 0.3524], ["Si", 0.007, 0.5002, 1.0], ["Si", 0.1696, 0.8333, 0.0005], ["Si", 0.0021, 0.9977, 0.0018], ["Si", 0.1644, 0.3282, 0.0004], ["Si", 0.336, 0.6672, 0.9994], ["Si", 0.3361, 0.1684, 0.001], ["Si", 0.5049, 0.5016, 0.0002], ["Si", 0.6682, 0.8349, 0.0008], ["Si", 0.499, 0.9984, 0.9992], ["Si", 0.6674, 0.3329, 0.9979], ["Si", 0.8381, 0.668, 0.9989], ["Si", 0.8327, 0.1671, 0.9994], ["C", 0.1704, 0.6673, 0.0142], ["C", 0.3345, 0.0007, 0.0142], ["C", 0.168, 0.1659, 0.0147], ["C", 0.3343, 0.4979, 0.013], ["C", 0.5008, 0.8327, 0.014], ["C", 0.5042, 0.3353, 0.0141], ["C", 0.6709, 0.6678, 0.0139], ["C", 0.8354, 0.0016, 0.0141], ["C", 0.6668, 0.1673, 0.0134], ["C", 0.8365, 0.4997, 0.0122], ["C", 0.0014, 0.8312, 0.0146], ["C", 0.0007, 0.3319, 0.0142], ["Si", 0.1675, 0.6669, 0.0567], ["Si", 0.3336, 0.0001, 0.0566], ["Si", 0.1669, 0.1667, 0.0571], ["Si", 0.3333, 0.4994, 0.0563], ["Si", 0.4997, 0.8331, 0.0565], ["Si", 0.5012, 0.3337, 0.0566], ["Si", 0.6677, 0.6667, 0.0566], ["Si", 0.8334, 0.0005, 0.0567], ["Si", 0.6665, 0.167, 0.0562], ["Si", 0.8336, 0.4998, 0.056], ["Si", 0.9998, 0.8324, 0.0569], ["Si", 0.9998, 0.3329, 0.0567], ["C", 0.1667, 0.5, 0.0708], ["C", 0.3333, 0.8333, 0.0708], ["C", 0.1667, 1.0, 0.0708], ["C", 0.3333, 0.3333, 0.0708], ["C", 0.5, 0.6667, 0.0708], ["C", 0.5, 0.1667, 0.0708], ["C", 0.6667, 0.5, 0.0708], ["C", 0.8333, 0.8333, 0.0708], ["C", 0.6667, 1.0, 0.0708], ["C", 0.8333, 0.3333, 0.0708], ["C", 0.0, 0.6667, 0.0708], ["C", 0.0, 0.1667, 0.0708], ["Si", 0.1667, 0.5, 0.1135], ["Si", 0.3333, 0.8333, 0.1135], ["Si", 0.1667, 1.0, 0.1135], ["Si", 0.3333, 0.3333, 0.1135], ["Si", 0.5, 0.6667, 0.1135], ["Si", 0.5, 0.1667, 0.1135], ["Si", 0.6667, 0.5, 0.1135], ["Si", 0.8333, 0.8333, 0.1135], ["Si", 0.6667, 1.0, 0.1135], ["Si", 0.8333, 0.3333, 0.1135], ["Si", 0.0, 0.6667, 0.1135], ["Si", 0.0, 0.1667, 0.1135], ["C", 0.1667, 0.6667, 0.1278], ["C", 0.3333, 0.0, 0.1278], ["C", 0.1667, 0.1667, 0.1278], ["C", 0.3333, 0.5, 0.1278], ["C", 0.5, 0.8333, 0.1278], ["C", 0.5, 0.3333, 0.1278], ["C", 0.6667, 0.6667, 0.1278], ["C", 0.8333, 0.0, 0.1278], ["C", 0.6667, 0.1667, 0.1278], ["C", 0.8333, 0.5, 0.1278], ["C", 0.0, 0.8333, 0.1278], ["C", 0.0, 0.3333, 0.1278], ["Si", 0.1667, 0.6667, 0.1703], ["Si", 0.3333, 0.0, 0.1703], ["Si", 0.1667, 0.1667, 0.1703], ["Si", 0.3333, 0.5, 0.1703], ["Si", 0.5, 0.8333, 0.1703], ["Si", 0.5, 0.3333, 0.1703], ["Si", 0.6667, 0.6667, 0.1703], ["Si", 0.8333, 0.0, 0.1703], ["Si", 0.6667, 0.1667, 0.1703], ["Si", 0.8333, 0.5, 0.1703], ["Si", 0.0, 0.8333, 0.1703], ["Si", 0.0, 0.3333, 0.1703], ["C", 1.0, 0.5, 0.1844], ["C", 0.1667, 0.8333, 0.1844], ["C", 0.0, 0.0, 0.1844], ["C", 0.1667, 0.3333, 0.1844], ["C", 0.3333, 0.6667, 0.1844], ["C", 0.3333, 0.1667, 0.1844], ["C", 0.5, 0.5, 0.1844], ["C", 0.6667, 0.8333, 0.1844], ["C", 0.5, 1.0, 0.1844], ["C", 0.6667, 0.3333, 0.1844], ["C", 0.8333, 0.6667, 0.1844], ["C", 0.8333, 0.1667, 0.1844], ["Si", 1.0, 0.5, 0.2271], ["Si", 0.1667, 0.8333, 0.2271], ["Si", 0.0, 0.0, 0.2271], ["Si", 0.1667, 0.3333, 0.2271], ["Si", 0.3333, 0.6667, 0.2271], ["Si", 0.3333, 0.1667, 0.2271], ["Si", 0.5, 0.5, 0.2271], ["Si", 0.6667, 0.8333, 0.2271], ["Si", 0.5, 1.0, 0.2271], ["Si", 0.6667, 0.3333, 0.2271], ["Si", 0.8333, 0.6667, 0.2271], ["Si", 0.8333, 0.1667, 0.2271], ["C", 0.1667, 0.6667, 0.2413], ["C", 0.3333, 0.0, 0.2413], ["C", 0.1667, 0.1667, 0.2413], ["C", 0.3333, 0.5, 0.2413], ["C", 0.5, 0.8333, 0.2413], ["C", 0.5, 0.3333, 0.2413], ["C", 0.6667, 0.6667, 0.2413], ["C", 0.8333, 0.0, 0.2413], ["C", 0.6667, 0.1667, 0.2413], ["C", 0.8333, 0.5, 0.2413], ["C", 0.0, 0.8333, 0.2413], ["C", 0.0, 0.3333, 0.2413], ["H", 0.1667, 0.6667, 0.2654], ["H", 0.3333, 0.0, 0.2654], ["H", 0.1667, 0.1667, 0.2654], ["H", 0.3333, 0.5, 0.2654], ["H", 0.5, 0.8333, 0.2654], ["H", 0.5, 0.3333, 0.2654], ["H", 0.6667, 0.6667, 0.2654], ["H", 0.8333, 0.0, 0.2654], ["H", 0.6667, 0.1667, 0.2654], ["H", 0.8333, 0.5, 0.2654], ["H", 0.0, 0.8333, 0.2654], ["H", 0.0, 0.3333, 0.2654], ["O", 0.9865, 0.4867, 0.6556], ["O", 0.8279, 0.336, 0.7081], ["O", 0.7803, 0.3337, 0.8984], ["Zr", 0.0158, 0.7699, 0.8555], ["Zr", 0.3363, 0.5193, 0.6849], ["Y", 0.4778, 0.303, 0.6856], ["O", 0.8017, 0.8484, 0.7839], ["O", 0.5755, 0.7305, 0.8995], ["O", 0.3471, 0.4367, 0.9119], ["O", 0.0146, 0.4061, 0.8265], ["O", 0.0562, 0.1988, 0.8868], ["O", 0.257, 0.1335, 0.7103], ["O", 0.0327, 0.6987, 0.8136], ["O", 0.067, 0.47, 0.905], ["O", 0.8433, 0.151, 0.6549], ["O", 0.3429, 0.1876, 0.9644], ["Zr", 0.1492, 0.9627, 0.6817], ["Y", 0.9282, 0.284, 0.8706], ["O", 0.0252, 0.4987, 0.9631], ["O", 0.3308, 0.6557, 0.9623], ["O", 0.3401, 0.5618, 0.8425], ["Y", 0.2823, 0.8176, 0.8086], ["O", 0.8447, 0.6732, 0.9605], ["Y", 0.8617, 0.4771, 0.8107], ["O", 0.1092, 0.3096, 0.7705], ["Y", 0.8256, 0.9408, 0.687], ["Zr", 0.9708, 0.3176, 0.683], ["O", 0.0008, 0.6356, 0.7275], ["Y", 0.3227, 0.0519, 0.75], ["O", 0.1568, 0.2355, 0.8247], ["Zr", 0.1578, 0.2422, 0.7332], ["O", 0.3165, 0.1451, 0.654], ["O", 0.4493, 0.356, 0.8595], ["O", 0.5015, 0.2117, 0.9047], ["Zr", 0.6483, 0.0843, 0.8117], ["Zr", 0.6076, 0.7296, 0.803], ["O", 0.0104, 0.9999, 0.6546], ["O", 0.5248, 0.8599, 0.8143], ["Zr", 0.6784, 0.6987, 0.9345], ["O", 0.9723, 0.8688, 0.7095], ["O", 0.6509, 0.9831, 0.71], ["Y", 0.642, 0.1359, 0.9309], ["O", 0.6652, 0.353, 0.6565], ["Zr", 0.4682, 0.5491, 0.8723], ["Y", 0.2077, 0.6646, 0.7377], ["Y", 0.9674, 0.0921, 0.7971], ["O", 0.2431, 0.6187, 0.7843], ["O", 0.1494, 0.3162, 0.9623], ["Y", 0.9617, 0.1139, 0.9312], ["O", 0.772, 0.0766, 0.9011], ["O", 0.839, 0.6891, 0.6545], ["O", 0.6639, 0.3352, 0.9599], ["O", 0.6709, 0.5505, 0.7118], ["Zr", 0.1997, 0.4378, 0.8091], ["O", 0.7666, 0.5421, 0.7736], ["O", 0.3757, 0.4023, 0.7185], ["O", 0.1833, 0.0651, 0.9117], ["O", 0.4035, 0.6911, 0.7119], ["Zr", 0.4493, 0.326, 0.9325], ["O", 0.6432, 0.8357, 0.6559], ["O", 0.6799, 0.2632, 0.8351], ["O", 0.8221, 0.5471, 0.8538], ["Zr", 0.2068, 0.4909, 0.9359], ["Y", 0.772, 0.9075, 0.8724], ["O", 0.1499, 0.4411, 0.7108], ["O", 0.1639, 0.8313, 0.9638], ["O", 0.8079, 0.0713, 0.836], ["Y", 0.8939, 0.5175, 0.9281], ["O", 0.6709, 0.8313, 0.964], ["O", 0.1643, 0.8259, 0.6537], ["O", 0.4717, 0.4793, 0.6564], ["Y", 0.2012, 0.1366, 0.8643], ["Y", 0.6866, 0.1647, 0.7377], ["O", 0.329, 0.915, 0.7098], ["O", 0.3431, 0.6779, 0.6549], ["O", 0.2274, 0.9149, 0.8483], ["O", 0.0172, 0.7244, 0.9015], ["O", 0.0081, 0.9927, 0.9651], ["Zr", 0.4698, 0.8737, 0.6853], ["O", 0.9746, 0.9292, 0.8504], ["O", 0.1924, 0.8373, 0.7661], ["O", 0.4961, 0.9964, 0.9631], ["Zr", 0.6415, 0.3657, 0.8719], ["O", 0.5224, 0.5099, 0.9627], ["O", 0.8647, 0.8683, 0.9149], ["Zr", 0.5826, 0.4674, 0.7496], ["O", 0.5365, 0.2617, 0.7361], ["O", 0.4916, 0.5466, 0.7799], ["Y", 0.8566, 0.5558, 0.6882], ["O", 0.4965, 0.0117, 0.6531], ["O", 0.8301, 0.1683, 0.9623], ["Y", 0.9624, 0.7785, 0.7574], ["O", 0.6424, 0.5089, 0.9075], ["O", 0.1174, 0.0646, 0.7627], ["O", 0.7931, 0.161, 0.779], ["O", 0.9729, 0.1533, 0.7098], ["O", 0.4876, 0.0533, 0.7815], ["Zr", 0.0673, 0.885, 0.9327], ["O", 0.6473, 0.6911, 0.8442], ["O", 0.1664, 0.3545, 0.6558]]}, "definitions": "The barrier for holes is the channel's valence edge less the insulator's, and that for electrons is the insulator's conduction edge less the channel's. By our own rule, the glass's valence edge passes over one filled level for every 20 anions, which in oxides usually puts it 0.2 to 0.7 eV under the highest, and with nitrogen can put it further. Its conduction edge passes over up to as many empty levels that are spread over fewer than ten atoms.", "run_times": ["r²SCAN and HSE06 on the channel's crystal (8 atoms): 8 s on 16 vCPUs (Intel Xeon).", "melt, quench and vibrations of the glass with PET-MAD, 6 runs (99 atoms): 1,968 to 2,516 s each on 4 vCPUs (AMD EPYC).", "r²SCAN relaxation of the glass in the DFT code, 6 runs (99 atoms): 97 to 996 s each on 16 vCPUs (AMD EPYC, Intel Xeon).", "levels of the glass in the DFT code, once with HSE06 and twice with dielectric-dependent PBE0, 6 runs (99 atoms): 216 to 471 s each on 16 vCPUs (AMD EPYC, Intel Xeon).", "melt and quench of the insulator on the channel with PET-MAD, 10 runs (268 atoms): 637 to 2,072 s each on 16 vCPUs (AMD EPYC, Intel Xeon).", "r²SCAN relaxation of the stack in the DFT code, 10 runs (364 atoms): 155 to 815 s each on 16 vCPUs (AMD EPYC, Intel Xeon)."]}